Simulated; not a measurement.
{"formula": "La2RuZn16", "space_group": "R3m", "property": "Bader charges", "method": {"name": "r²SCAN, with Bader's analysis of the density", "program": "our DFT code", "known_error": "In our tests on over 100 crystals, our DFT code's and VASP's mean charges of an element differed by 0.01 e in the median, and by about 0.3 e at most, in perchlorates, where our DFT code's match a calculation with all the electrons."}, "notes": ["Sites are numbered by element in the order of the structure's list, and are given only where an element's atoms differ by 0.05 e or more.", "A Bader charge is not an oxidation state: in a salt it's usually smaller, and in an alloy it also counts how the atoms share the space.", "Our own script averages the atoms' charges, and gives any maximum of the density on a bond between two like atoms of a non-metal or metalloid to those atoms.", "Electrons between the atoms, as in an electride, count as an atom's unless the density has a maximum there."], "values": {"mean_charges_e": {"La": 1.41, "Ru": -0.69, "Zn": -0.13}, "charges_of_unlike_sites_e": {"Zn1": 0.03, "Zn2": -0.09, "Zn3": -0.14, "Zn4": -0.21, "Zn5": -0.14}, "mean_basin_volumes_Å3": {"La": 22.3, "Ru": 18.6, "Zn": 15.3}}, "structure": {"cell": {"a": 9.024, "c": 13.125}, "sites": [["La", "3a", 0, 0, 0], ["La", "3a", 0, 0, 0.3294], ["Ru", "3a", 0, 0, 0.5575], ["Zn", "3a", 0, 0, 0.7567], ["Zn", "9b", 0.1636, 0.8364, 0.4904], ["Zn", "9b", 0.1673, 0.8327, 0.1463], ["Zn", "9b", 0.1694, 0.8306, 0.8389], ["Zn", "18c", 0.0522, 0.3856, 0.3229]], "relaxed_in": "r²SCAN", "starting_structure": "a calculated one from the Alexandria database"}, "ground_state": {"method": "r²SCAN", "program": "our DFT code", "energy_above_hull_meV_per_atom": 15, "magnetic_order": "none"}, "run_times": {"this_property": ["Our DFT code, r²SCAN single point with Bader charges (19 atoms, 400 k-points): 38 s on 16 vCPUs (AMD EPYC)."]}}